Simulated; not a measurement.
{"formula": "NiRu2Pt", "space_group": "Pmm2", "property": "magnetic ground state among collinear orders", "method": {"name": "r²SCAN", "program": "dft", "known_error": "On metals of V to Ni other than oxides and halides in our tests, it told rightly whether a magnet has a net moment or is an antiferromagnet in 82 of 96, made strong magnets' net moments 14% too large on average, and gave moments to 13 of 22 that have no magnetic order. Its competing phases and elements may have used any of our builds. Put on one zero, their energies agreed within 0.13 meV per atom in nine of ten, but about one magnetic run in fifty ended in another state."}, "notes": ["The moments are spins alone, and a site's is that within a sphere whose radius is about 0.4 of its atom's shortest bond.", "A label such as Ru2 counts that element's sites, in the structure's order.", "The values with spin–orbit coupling rest on a further run, with no atom moved and the spins started along c. All the others leave it out.", "Plain r²SCAN's moments in the antiferromagnetic metals that we tested were about right where the measured ones are large, but 1 to 2 μB too high where those are about 2 μB or less. Plain r²SCAN also gives moments, small or large, to many metals that have no magnetic order."], "caution": "Some of these results are doubtful; see the notes after them.", "values": {"magnetic_order": "antiferromagnetic", "kind_of_order_is_decided_in_this_method": false, "net_moment_μB_per_formula_unit": 0.0, "site_moments_μB": {"Ni": [0.4, -0.4], "Ru2": [0.08, -0.08]}, "with_spin_orbit": {"sizes_of_spin_moments_μB": {"Ni": 0.36}}, "without_it_on_the_same_k_points": {"sizes_of_spin_moments_μB": {"Ni": 0.37}}, "list_of_orders": [{"order": "the ground state's order (spins opposed in none of the Ni–Ni pairs at 3.71 Å, all at 5.34 Å and none at 5.37 Å)", "energy_meV_per_magnetic_atom": -4.8}, {"order": "spins opposed in all of the Ni–Ni pairs at 3.71 Å, none at 5.34 Å and none at 5.37 Å", "energy_meV_per_magnetic_atom": -2.9}, {"order": "parallel spins (0.2 μB on Ni)", "energy_meV_per_magnetic_atom": 0}, {"order": "spins opposed in all of the Ni–Ni pairs at 3.71 Å, all at 5.34 Å and none at 5.37 Å", "energy_meV_per_magnetic_atom": 0.2}]}, "structure": {"cell": {"a": 2.684, "b": 3.706, "c": 5.338}, "sites": [["Ni", "1a", 0, 0, 0], ["Ru", "1a", 0, 0, 0.4764], ["Ru", "1d", 0.5, 0.5, 0.2471], ["Pt", "1d", 0.5, 0.5, 0.756]], "relaxed_in": "r²SCAN", "starting_structure": "a calculated one from the Alexandria database"}, "ground_state": {"method": "r²SCAN", "program": "dft", "energy_above_hull_meV_per_atom": 90}, "notes_on_the_results": {"notes": ["By their coarse meshes of k-points, the list's energies can be several meV off.", "The magnetic order is undecided, since the lowest states are too close to rank with confidence. One of them has a net moment of 0.4 μB per formula unit, and the values are for another. Spins are parallel out to 4.58 Å, and opposed in all of the Ni–Ni pairs at 5.34 Å and in none at 5.37 Å. The spins form alternating (001) layers, 5.3 Å apart. DFT often gives a metal weak moments that the real one lacks, so this one's may not be real.", "This is the lowest state found from nine collinear starts. The list's distances and energies, per Ni, are from rougher runs with fewer k-points, on the structure relaxed from parallel spins. With the full k-points, and relaxed only where that promised a gain, this state lies 3.2 meV per Ni below parallel spins. Relaxing this order promised next to no gain, so its structure is the one to which the parallel start relaxed. The list leaves out the state without moments, which lies at +3.5."]}}